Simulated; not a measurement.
{"formula": "ZrRh3", "space_group": "Pm-3m", "property": "sound speeds, the Debye temperature, and rough estimates of the thermal conductivity", "method": {"name": "Christoffel's equation for sound, starting from the crystal as relaxed in rVV10", "program": "VASP 6.6.1", "run_in": "rVV10", "by_quantity": ["Debye temperature, longitudinal speed of sound, transverse speed of sound: rVV10, from the elastic constants"], "in_general": "The elastic constants, from strained cells in the ground state's own method, give the speeds and the Debye temperature. Cahill's model gives the conductivity of a glass, and Slack's formula a rough one for the crystal, with no scattering calculated and the anharmonicity guessed from Poisson's ratio. In our test on 51 measured crystals, with r²SCAN's elastic constants, Slack's was typically off by a factor of 2.6, either way. The ground state's own program gives the stresses. Our own scripts fit the elastic constants to them, and apply the published formulas."}, "structure": {"cell": {"a": 3.991}, "sites": [["Zr", "1a", 0, 0, 0], ["Rh", "3c", 0, 0.5, 0.5]], "relaxed_in": "rVV10", "starting_structure": "a measured one from the Crystallography Open Database"}, "values": {"longitudinal_sound_speed_of_a_polycrystal_in_km/s": 5.77, "shear_sound_speed_of_a_polycrystal_in_km/s": 3.21, "Debye_mean_of_the_sound_speeds_in_km/s": 3.55, "highest_sound_speed_in_any_direction_in_km/s": 6.09, "lowest_sound_speed_in_any_direction_in_km/s": 2.68, "acoustic_impedance_of_a_polycrystal_in_MRayl": 60.3, "Debye_temperature_from_the_elastic_constants_in_K": 420, "least_lattice_thermal_conductivity_at_300_K_by_Cahill's_model_in_W/(m_K)": 0.94, "lattice_thermal_conductivity_at_300_K_by_Slack's_formula_in_W/(m_K)": null}, "notes_on_the_results": {"notes": ["Sound, from the elastic constants by VASP's rVV10: in a polycrystal 5.77 km/s lengthwise and 3.21 in shear, from a bulk modulus of 204 GPa, a shear modulus of 108 GPa and a density of 10.45 g/cm³. Its acoustic impedance is 60.3 MRayl.", "The three waves' speeds in km/s are 5.40, 3.62 and 3.62 along a. Over all directions they range from 2.68 to 6.09.", "Debye temperature: 420 K, from a mean speed of 3.55 km/s, which is over the single crystal's directions and weights the slowest waves most.", "Cahill's model gives 0.94 W/(m K) at 300 K for the conductivity that its lattice would have as a glass, which is roughly the least that it could have.", "In rVV10 it is a metal, whose electrons carry and scatter heat, so Slack's estimate is left out."]}, "run_times": {"this_calculation": ["The learned potential PET-OMat, finite-difference Hessian to precondition DFT's relaxation, 2 runs (4 atoms): 1 s each on 4 vCPUs (Intel Xeon).", "VASP, rVV10 relaxation in a fixed cell for the elastic constants, 2 runs (4 atoms, 19×19×19 k-mesh, 1 step): 2.9 to 7.3 min each on 16 vCPUs.", "Together these used 2.7 vCPU-hours."]}}